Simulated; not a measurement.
{"fragment": "CH3CH2CH2CH2", "formula": "C4H9", "face": "Al₃Sc(111)", "about": "Part of a network of reactions for the thermal atomic layer deposition of Al3Sc on itself. The slab was cut from the crystal at rev-vdW-DF2's lattice (a = 4.094 Å), and is 7.3 Å thick, with its lowest 50% of atoms held and Al and Sc outermost. In rev-vdW-DF2 it had the lowest surface energy of 9 endings of 5 low-index faces that aren't polar, each in its smallest cell, at chemical potentials midway between those of the film's equilibria with its two neighbouring solids. In rev-vdW-DF2's tests of this slab with Cl, CO and an adatom, a finer k-mesh than the energies' moved an energy of adsorption by up to 0.03 eV (2.3%), a wider cell (where the site was the same) by 0.04 eV (2.8%), and more held layers by 0.11 eV (7.6%), where the percentages are of those energies' mean size.", "method": "Plane-wave PAW DFT. rev-vdW-DF2 made the structures and vibrations, from starts that learned potentials proposed, and r²SCAN+rVV10, optB88-vdW and RPBE are single points on those structures. optB88-vdW is close kin to rev-vdW-DF2, so their agreement shows little, and RPBE has no dispersion, so it binds large fragments too weakly. A star marks what is adsorbed. Each fragment is alone in its cell on a clean face, where a film that grows is crowded and rough. Energies are electronic, with no zero-point energy unless they say so. The slab is Al48Sc16, with its lowest 32 atoms held, in a cell of 1.16 nm² by 25 Å, with a dipole correction. Its k-mesh is 2×2 shifted for structures and 3×3 shifted for energies, which are extrapolated from a Gaussian smearing of 0.2 eV. Each energy had a search for lower electronic states. rev-vdW-DF2's also tested for a magnet, and the other methods have spin only where it found one. Free molecules and solids were relaxed in rev-vdW-DF2 too, in cells and meshes of their own, and each method has one cutoff for them and the slab. Atoms count as bonded within 1.22 times the sum of their covalent radii plus 0.1 Å, and hollows of different stacking aren't told apart. Wavenumbers are with the slab held still, so by the reduced mass the stretch of a bond to one of its atoms is too low, by up to about half where that atom is much the lighter.", "search": "The learned potential PET-MAD relaxed 112 starts, which were made by docking it at random sites. It then tried 64 changes to the lowest. Another learned potential relaxed 144 more starts. DFT relaxed 5 of the proposed structures.", "known_errors": ["Against 9 binding energies of H, O and small molecules on Ru, Rh and Ir, derived from measurements, the mean absolute error was 0.33 eV (29% of the mean size) in rev-vdW-DF2, 0.49 (43%) in r²SCAN+rVV10, 0.33 (29%) in optB88-vdW and 0.29 (25%) in RPBE. In rev-vdW-DF2, all of them were too strong. RPBE's error is mostly that of NH₃ and two alkanes, which it binds too weakly or not at all. In rev-vdW-DF2, 7 differences between them of over 0.2 eV (0.61 on average) were 25% off, and 100% had the right sign. So rev-vdW-DF2 missed our pass mark (0.2 eV and 25%, with differences under 50% off and 85% right in sign). Trends between faces are barely tested. No measured case had a halogen, a precursor or a large ligand, or was on Mo or a compound.", "A random 75 early fragments were searched again, about three times as hard and from another seed. In rev-vdW-DF2 that found a state over 0.1 eV lower (3% of a mean formation energy) in 6 of them, by at most 0.8 eV. The larger ones among them had had about 50 to 65 starts on PET-MAD, where later ones have 112."], "first_starts_that_became_something_else_on_PET-MAD": {"CH3CH2CHCH2* + H*": 1}, "formation_energy_eV": {"reaction": "4 CH4(g) → CH3CH2CH2CH2* + 3.5 H2(g)", "rev-vdW-DF2": 2.02, "r²SCAN+rVV10": 2.27, "optB88-vdW": 2.0, "RPBE": 3.24, "range": "1.24 eV, 52% of their mean size (0.27 eV without RPBE)", "signs": "agree"}, "in_rev-vdW-DF2": {"bonded": "C to 1 Al and 1 Sc; C to 1 Sc; H to 1 Sc (×2)", "bonds_to_the_slab_Å": {"C1–Al(s)": [2.14], "C1–Sc(s)": [2.61], "C4–Sc(s)": [2.42], "H5–Sc(s)": [2.22], "H6–Sc(s)": [2.22]}, "own_bonds_Å": {"C1–C4": 1.52, "C4–C7": 1.53, "C7–C10": 1.53}, "bader_charge_e": -0.75, "bader_charges_e": {"C1": -0.67, "C4": -0.07, "C7": 0.07, "C10": 0.03}, "work_function_eV": {"clean": 4.43, "with_it": 3.89}, "d_band_centre_of_the_bonded_atoms_when_clean_eV": 1.95, "largest_move_of_a_slab_atom_Å": 0.21, "wavenumbers_cm-1": "40 60 87 139 145 194 221 258 366 501 610 751 837 870 975 1003 1021 1048 1113 1186 1252 1276 1318 1349 1368 1378 1426 1440 1450 1455 2650 2690 2896 2928 2941 2948 2960 2999 3016", "poses_and_their_eV_above_it_on_the_structures_mesh": [["C to 1 Al and 1 Sc; C to 1 Sc; H to 1 Sc (×2)", 0.0], ["C to 1 Al and 1 Sc; C to 1 Sc; H to 1 Sc (×2)", 0.03], ["C to 1 Al and 1 Sc; H to 1 Sc", 0.13], ["C to 1 Al and 1 Sc; H to 1 Sc", 0.16]], "structure_Å": "C1 0.00 0.00 1.91; H2 1.00 -0.08 2.37; H3 -0.60 -0.85 2.27; C4 -0.63 1.30 2.40; H5 -0.05 2.19 2.03; H6 -1.69 1.40 2.01; C7 -0.73 1.47 3.92; H8 -1.30 0.62 4.33; H9 0.29 1.40 4.34; C10 -1.38 2.79 4.30; H11 -0.81 3.65 3.91; H12 -1.45 2.90 5.40; H13 -2.41 2.86 3.90; Sc(s) -0.77 1.62 0.00; Al(s) 0.68 -0.82 0.05"}, "run_times": ["a search for a fragment's poses with the learned potential PET-MAD (77 atoms): 754 s on 16 vCPUs (AMD EPYC).", "relaxations with a learned potential, and not DFT (77 atoms): 24 s on one shared H100.", "rev-vdW-DF2 relaxation of a slab, 6 runs (64 to 77 atoms): 17 to 326 s each on 16 vCPUs (AMD EPYC).", "rev-vdW-DF2 single point on a slab, with a search for lower electronic states, 3 runs (64 to 77 atoms): 14 to 215 s each on 16 vCPUs (AMD EPYC).", "r²SCAN+rVV10 single point on a slab, with a search for lower electronic states, 2 runs (64 to 77 atoms): 59 to 123 s each on 16 vCPUs (AMD EPYC).", "optB88-vdW single point on a slab, with a search for lower electronic states, 2 runs (64 to 77 atoms): 23 to 40 s each on 16 vCPUs (AMD EPYC).", "RPBE single point on a slab, with a search for lower electronic states, 2 runs (64 to 77 atoms): 12 to 36 s each on 16 vCPUs (AMD EPYC).", "rev-vdW-DF2 force constants of an adsorbate by finite differences in the DFT code, 3 runs (77 atoms): 295 to 347 s each on 16 vCPUs (AMD EPYC)."]}